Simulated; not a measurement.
{"formula": "La2Ni15Rh2", "space_group": "R-3m", "property": "magnetic ground state among collinear orders", "method": {"name": "r²SCAN", "program": "dft", "known_error": "On metals of V to Ni other than oxides and halides in our tests, it told rightly whether a magnet has a net moment or is an antiferromagnet in 82 of 96, made strong magnets' net moments 14% too large on average, and gave moments to 13 of 22 that have no magnetic order. Its competing phases and elements may have used any of our builds. Put on one zero, their energies agreed within 0.13 meV per atom in nine of ten, but about one magnetic run in fifty ended in another state."}, "notes": ["The moments are spins alone, and a site's is that within a sphere whose radius is about 0.4 of its atom's shortest bond.", "A label such as Ni1 counts that element's sites, in the structure's order.", "Moments that are too large can reverse the polarisation's sign, as they do in iron.", "In our tests r²SCAN made most magnetic metals' net moments too large, a few by over half. A weak moment can be several times too large, and even a large one may not be real."], "caution": "Some of these results are doubtful; see the notes after them.", "structure": {"cell": {"a": 8.42, "c": 12.195}, "sites": [["La", "6c", 0, 0, 0.343], ["Ni", "9d", 0.5, 0, 0.5], ["Ni", "18f", 0.2884, 0, 0], ["Ni", "18h", 0.1661, 0.8339, 0.1763], ["Rh", "6c", 0, 0, 0.1035]], "relaxed_in": "r²SCAN", "starting_structure": "a calculated one from the Alexandria database"}, "values": {"magnetic_order": "ferromagnetic", "kind_of_order_is_decided_in_this_method": true, "net_moment_μB_per_formula_unit": 9.56, "magnetisation_T": 0.45, "site_moments_μB": {"La": -0.11, "Ni1": 0.67, "Ni2": 0.66, "Ni3": 0.64, "Rh": 0.66}, "spin_polarisation_at_fermi_level_percent": -64, "list_of_orders": [{"order": "parallel spins", "energy_meV_per_magnetic_atom": 0}, {"order": "no moments", "energy_meV_per_magnetic_atom": 64}]}, "ground_state": {"method": "r²SCAN", "program": "dft", "energy_above_hull_meV_per_atom": 46}, "notes_on_the_results": {"notes": ["By their coarse meshes of k-points, the list's energies can be several meV off.", "The polarisation is averaged over about 0.1 eV, and is negative since it favours the minority spin.", "This is the lowest state found from ten collinear starts. The list's distances and energies, per Ni or Rh atom, are from rougher runs with fewer k-points, on the structure relaxed from parallel spins. With the two compared states relaxed and with the full k-points, the best other state lies 62 meV per Ni or Rh atom higher.", "The ground state leaves out spin–orbit coupling, which is strong on Rh, and can change or remove the moments, and with them the order and any gap."]}}